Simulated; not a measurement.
{"formula": "CsPb2Cl5", "space_group": "I4/mcm", "property": "lattice thermal conductivity", "of": {"temperature_K": 300}, "method": {"name": "the phonons' Boltzmann equation with three-phonon, four-phonon and isotope scattering, and wave-like tunnelling between branches, on forces from r²SCAN+rVV10", "program": "The DFT code, phono3py 4.13 and FourPhonon 1.3, with our own scripts for the force constants", "known_error": "In our tests near 300 K, some in PBEsol, crystals that were too anharmonic for this method or had imaginary modes came out at 0.3 to 4 times the measured value."}, "notes": ["An element's sites are numbered in the order in which the structure lists them.", "Wavevectors q are in the reciprocal axes of the conventional cell.", "The vibrations are calculated without spin–orbit coupling, which can shift them with such heavy atoms.", "The remaining notes are on the crystal's structure and ground state.", "Without spin–orbit coupling, the gap in r²SCAN+rVV10 of a halide of Tl or Pb is typically about 10% too narrow.", "With spin–orbit coupling a gap in r²SCAN+rVV10 is usually too narrow, so it needn't be nearer the real one than the gap without."], "caution": "Some of these results are doubtful; see the notes after them.", "values": {"conductivity_W_per_m_K": null}, "structure": {"cell": {"a": 8.083, "c": 14.506}, "sites": [["Cs", "4a", 0, 0, 0.25], ["Pb", "8h", 0.1651, 0.6651, 0], ["Cl", "4c", 0, 0, 0], ["Cl", "16l", 0.1537, 0.6537, 0.3725]], "relaxed_in": "r²SCAN+rVV10", "starting_structure": "a measured one from the Crystallography Open Database"}, "ground_state": {"method": "r²SCAN+rVV10", "program": "dft", "energy_above_hull_meV_per_atom": 0, "magnetic_order": "none"}, "notes_on_the_results": {"notes": ["The conductivity isn't settled, since at 300 K the calculated widths of its phonons are on average 8.6% of their frequencies, and we trust this perturbation theory only up to 8%. The fitted force constants give no imaginary phonon.", "The solution itself came to 0.60 W/(m K), as a mean over directions. That and the figures below may be far off, and count as no values. In our tests, crystals that were too anharmonic mostly came out at 0.4 to 0.9 times their measured conductivities, but CuI at 4 times. The force constants were fitted to the forces in 68 randomly displaced supercells, with Born charges found by perturbation theory with r²SCAN.", "By direction, the solution came to 0.71 W/(m K) in the plane of a and b, and 0.38 along c.", "The heat capacity is 1.36 MJ/(m³ K). In displacements as large as classical thermal motion's, the cubic forces are 26% of the harmonic ones. The strongest bonds set that figure, which says little of a loosely held atom. Over all the modes, most of which carry little heat, the phonons' widths are on average 8.6% of their frequencies. Four-phonon collisions make 17% of the scattering of those that carry the heat.", "Half of the heat is carried by phonons below 26 cm⁻¹, and nine tenths below 103, in a spectrum that reaches 226. Half is carried by free paths of over 8.3 nm, in modes that hold 1.0% of the heat capacity. Half is carried by phonons that are faster than 1.3 km/s, and half by those that live longer than 5.9 ps. These medians follow whichever modes still carry the heat, so more scattering can raise them.", "By frequency, in steps of 20 cm⁻¹ from zero, the shares of the heat are 36, 34, 11, 4, 3, 4, 2 and 1%, with 4% above 160. By branch, counted from the lowest at each wavevector, the first 6 carry 20, 20, 25, 1, 2 and 1%, and the other 42 together 30%.", "These are the 8 modes with the largest shares of the heat on this mesh of 490 wavevectors, each with its number of equivalent wavevectors, its frequency, speed and lifetime, and their joint share: branch 3 at q = (0, 0, 1/5), ×2, 9 cm⁻¹, 1.9 km/s, 100 ps, 4.5%; branch 3 at q = (1/7, 0, 0), ×4, 17 cm⁻¹, 2.9 km/s, 15 ps, 4.2%; branch 3 at q = (1/7, 0, 1/5), ×8, 20 cm⁻¹, 2.7 km/s, 10 ps, 3.9%; branch 2 at q = (1/7, 0, 0), ×4, 12 cm⁻¹, 1.9 km/s, 27 ps, 3.3%; branch 1 at q = (1/7, 0, 1/5), ×8, 10 cm⁻¹, 1.3 km/s, 34 ps, 2.9%; branch 2 at q = (1/7, 0, 1/5), ×8, 13 cm⁻¹, 1.7 km/s, 18 ps, 2.8%; branch 1 at q = (1/7, 0, 0), ×4, 9 cm⁻¹, 1.5 km/s, 34 ps, 2.6%; branch 3 at q = (1/7, 1/7, 1/5), ×8, 28 cm⁻¹, 2.8 km/s, 6.8 ps, 2.5%. The modes nearest Γ also stand for the longer waves that the mesh misses, so their shares, and those of the lowest frequencies, depend on the mesh. The four-phonon rates are sampled at random, so the lifetime and share of a mode that is scattered mostly that way can be far off.", "It would be 15% higher without four-phonon scattering, the same with one isotope of each element, and the same by relaxation times. Tunnelling between modes gives 29% of it, or 0.17 W/(m K), which is left out of the shares of the heat above. Our own correction for the longest sound waves, which phono3py's mesh samples poorly, gives 9% of the conductivity. In grains of 100 nm, whose walls scatter every phonon, it is 0.53 W/(m K), or 88% as much. That includes 0.17 W/(m K) of tunnelling, which was calculated again with the walls' scattering added to the modes' widths. Of the heat in those grains, tunnelling aside, half is carried below 28 cm⁻¹ and nine tenths below 113, and the lowest three branches carry 59%. With tunnelling, the conductivity within such a grain is 0.64 W/(m K) along a, 0.64 along b and 0.30 along c. Tunnelling isn't calculated again for the mean values without four-phonon scattering and with one isotope of each element, but is held at 0.17 W/(m K).", "By the fitted force constants, the lowest optical mode at Γ is 32 cm⁻¹, with 72% of its kinetic energy on Pb and 21% on Cs; and the lowest mode of the waves that double the cell, at the zone-boundary point q = (0, 0, 1), is 20 cm⁻¹, moving the atoms mostly perpendicular to c, with 87% of its kinetic energy on Pb and 13% on Cl (11% on Cl2). Under 40 cm⁻¹ the fit can be off by tens of cm⁻¹, and can hide a weak instability. A mode can be low because its atoms are heavy, so these shares needn't show which atom is held most loosely.", "At 300 K its phonons are strongly damped. Heat then also shifts their frequencies, which is left out, and can change the value by a third or more.", "A separate calculation of its harmonic spectrum, by frozen waves, found no imaginary mode at its own wavevectors."]}, "run_times": {"this_property": ["Drawing of randomly displaced supercells: 1 s on 4 vCPUs (AMD EPYC).", "r²SCAN+rVV10 single point, 72 runs: from 7 s (48 atoms, 4 k-points) to 22 s (80 atoms, 2 k-points) on 16 vCPUs (AMD EPYC), summing to 15 min.", "r²SCAN DFPT permittivity and Born charges with their ground state (16 atoms, 3×3×3 k-mesh, further k-points of its own for the field's response): 16 s on 16 vCPUs (AMD EPYC).", "phono3py and FourPhonon, phonon Boltzmann transport with three-phonon scattering and randomly sampled four-phonon processes, after a fit of force constants to given forces (16 atoms, 490 three-phonon q-points): 5.5 min on 16 vCPUs (AMD EPYC).", "Together these used 5.5 vCPU-hours."]}}